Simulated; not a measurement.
{"formula": "Nb2MoO8", "space_group": "P1", "property": "point defect", "of": {"defect": "Fe on Nb's site", "site": ["Nb", "1a", 0.3686, 0.1323, 0.2625]}, "method": {"name": "r²SCAN supercell at one k-point, searched from several starting structures in PBEsol, relaxed in VASP, given its energies by single points in our DFT code, corrected for its size, and set against HSE06's band edges", "program": "VASP 6.6.1 for the supercells' structures, with our DFT code for their energies, our DFT code for the band edges and the permittivity, and pydefect 0.10.1 for the correction", "known_error": "Twenty-nine levels of Ti to Cu, nearly all in tetrahedral semiconductors, were 0.2 eV from measured ones on average, but both in gaps of over 3.5 eV were 0.8 too high; formation energies were 0.5 eV off for Schottky and Frenkel pairs, nearly all in halides, and a like calculation of neutral oxygen vacancies was 0.8 eV off. All those tests but the oxygen vacancies' had VASP's energies for the supercells, and not our DFT code's. The cells weren't relaxed again in our DFT code, which would usually change the energies only slightly. A capture's relaxation and emission peak are more sensitive to that."}, "notes": ["The remaining notes are on the crystal's structure and ground state.", "The gap in r²SCAN is typically 20 to 30% too narrow, by our tests."], "structure": {"cell": {"a": 3.855, "b": 3.982, "c": 10.274, "alpha": 89.59, "beta": 79.19, "gamma": 89.85}, "sites": [["Nb", "1a", 0, 0, 0], ["Nb", "1a", 0.3686, 0.1323, 0.2625], ["Mo", "1a", 0.2764, 0.1532, 0.6317], ["O", "1a", 0.1059, 0.0658, 0.8135], ["O", "1a", 0.238, 0.5828, 0.6315], ["O", "1a", 0.2877, 0.0742, 0.4492], ["O", "1a", 0.3681, 0.5784, 0.2603], ["O", "1a", 0.4761, 0.0607, 0.0486], ["O", "1a", 0.7226, 0.0939, 0.6315], ["O", "1a", 0.8936, 0.072, 0.2135], ["O", "1a", 0.9983, 0.5542, 0.0014]], "relaxed_in": "r²SCAN", "starting_structure": "a calculated one from the Alexandria database"}, "values": {"host_band_gap_eV": 3.29, "stable_charges": [1, 0, -1, -2], "transition_levels": [{"charges": "+1/0", "above_valence_band_eV": 0.64, "below_conduction_band_eV": 2.65}, {"charges": "0/-1", "above_valence_band_eV": 1.33, "below_conduction_band_eV": 1.96}, {"charges": "-1/-2", "above_valence_band_eV": 2.0, "below_conduction_band_eV": 1.29}], "formation_energy_with_fermi_level_at_valence_band_top_eV": {"+1": 2.08, "0": 2.72, "-1": 4.05, "-2": 6.06}, "formation_energy_with_fermi_level_in_mid_gap_eV": 2.41, "growth_for_these_energies": {"favours_the_defect": "most", "chemical_potentials_from_elements_at_0_K_eV": {"Fe": -2.6, "Nb": -7.4}, "in_equilibrium_with": ["the phases into which the crystal would decompose, in its place", "O₂ gas at 1000 K and 1 bar", "solid MoO₃ from the Materials Project", "solid Nb₁₂MoO₃₃ (structure by analogy)", "solid Fe₂Mo₃O₁₂ from the Materials Project"]}, "unpaired_electrons": {"+1": null, "0": 3, "-1": 4, "-2": 5}, "capture_of_a_carrier": {"charge_before": 0, "captures": "electron", "zero_phonon_line_eV": 1.96, "relaxation_energy_eV": 0.88, "mean_phonon_energy_meV": 81, "huang_rhys_factor": 10.9, "classical_barrier_to_nonradiative_capture_eV": 0.33, "emission_peak_if_radiative_eV": 1.08, "emission_width_at_300_K_eV": 0.66}}, "ground_state": {"method": "r²SCAN", "program": "our DFT code", "energy_above_hull_meV_per_atom": 14, "magnetic_order": "none"}, "notes_on_the_results": {"notes": ["Charges from +1 to −3 were calculated, in a supercell of 88 atoms whose images lie 11.1 Å apart. There, at one mean-value k-point, away from Γ, VASP relaxed 27 defect structures with PBEsol, and then, with r²SCAN, the best at each charge that the defect held. A relaxation stops, often at its first step in the second functional, once it is predicted to gain under 4 meV more in the first or 8 meV in the second, and that gain is counted. One that runs out of steps may have up to 50 meV left. The size correction (after Kumagai and Oba) uses a static permittivity of 11 to 36 by axis. Of two sites it is on the one that is lowest at a charge of −3, by 0.04 eV in PBEsol. Its other charges were started only there, and on another site its levels may differ.", "Aligned by the mean electrostatic potential, HSE06's valence-band top lies 0.69 eV below r²SCAN's, and its conduction-band bottom 0.30 eV above r²SCAN's, whose gap is 2.30 eV with the supercell's settings. Unless it is said below, a deep level stays put while those edges move, so its depth changes by that edge's shift.", "The formation energies and levels are from single points in our DFT code with r²SCAN, at the same k-point, on the structures that VASP relaxed: the perfect cell's and the defect's at charges of +1, 0, −1 and −2. The elements' energies are our DFT code's too, as the chemical potentials are. The structures, the spins, the orbitals that decide which states count and the relaxation that follows a capture are VASP's. So are r²SCAN's own gap and band edges above, and the energy by which the perfect crystal traps a carrier, which therefore compares only roughly with the energies here. Any other structure's energy is VASP's, plus the two codes' difference at the nearest of those charges.", "At a charge of −2, with five unpaired electrons and 83% of the atoms' spin on one Fe, it has 5 O at 1.80 to 2.16 Å, where Nb had 5 O at 1.78 to 2.21 Å. At a charge of −1, with four unpaired electrons and 80% of the atoms' spin on one Fe, it has 5 O at 1.67 to 2.02 Å, where Nb had 4 O at 1.78 to 2.01 Å. At a charge of 0, with three unpaired electrons and 71% of the atoms' spin on one Fe, it has 6 O at 1.67 to 1.97 Å, where Nb had 4 O at 1.78 to 2.01 Å. At a charge of +1, with four unpaired electrons and 54% of the atoms' spin on one Fe, it has 6 O at 1.68 to 1.95 Å, where Nb had 4 O at 1.78 to 2.01 Å.", "These energies put the crystal 14 meV per atom above its competing phases of other formulas, which is within the functional's error, so it is taken as level with them, which narrows the chemical potentials' range or fixes them.", "At a charge of 0 the defect can capture an electron from the conduction-band bottom, which frees 1.96 eV. The atoms then move, by 2.0 amu^½ Å in mass-weighted distance, and give 0.88 eV to phonons, so the emission peaks at 1.08 eV. Of that relaxation, 0.29 eV is the correction for the cell's size, mostly for the ions' polarisation beyond it. The motion and its forces are only those within the cell. By the forces that set off that motion, the phonons' mean energy is 81 meV, and so the Huang–Rhys factor is 11. That makes the band 0.63 eV wide at half its height in the cold, and 0.66 eV at 300 K. The two states' parabolas cross 0.33 eV up, which is the classical barrier to capture without light. Any error in HSE06's gap passes into these energies. Stiff modes rule the phonons' mean energy, so the Huang–Rhys factor is a lower bound. This isn't the light of a transition within Fe's own d or f shells, which wasn't calculated. The electron is taken from its band's edge, though by this method it first traps itself in this crystal, by 0.34 eV, which would lower the zero-phonon line by as much. In our tests in GaN, this method's emission peaks were 0.15 to 0.9 eV too low.", "At a charge of 0 at least one starting structure didn't settle, or rearranged the whole cell, and is left out. Where Fe has a partly filled d or f shell, its levels are less sure, since r²SCAN misplaces such a shell. The spin isn't settled, since with two unpaired electrons the charge of +1 lies only about 0.01 eV higher than with four.", "O₂ is taken as no richer than at 1000 K and 1 bar, and all else is at 0 K. With the Fermi level less than 0.26 eV below the conduction-band bottom its energy is below zero, so it would form until it had pushed the Fermi level back.", "The level (+1/0) lies inside r²SCAN's own valence band, and would leave the gap if it moved with that edge to HSE06's. Only the nearest neighbours are listed, so longer bonds may be left out. In such a compound of Mo and Nb, HSE06's gap may be too wide as well as too narrow, and the levels' depths err with it. The edges' error also passes into the formation energies of charged states, and of those with a shallow or localised carrier."]}, "run_times": {"this_property": ["Our DFT code, r²SCAN single point (11 atoms, 60 k-points): 9 s on 4 vCPUs (AMD EPYC).", "Our DFT code, HSE06 single point with band energies (11 atoms, 60 k-points, bands at 4 k-points): 82 s on 16 vCPUs (AMD EPYC).", "Our DFT code, r²SCAN single point with band energies (11 atoms, 128 k-points, bands at 4 k-points): 18 s on 4 vCPUs (AMD EPYC).", "Our DFT code, r²SCAN DFPT Γ-point phonons, permittivity and Born charges with their ground state (11 atoms, 112 k-points, further k-points of its own for the field's response): 43 s on 16 vCPUs (AMD EPYC).", "pydefect, finite-size charge corrections, 29 runs: 2 to 4 s each on 4 vCPUs (AMD EPYC), summing to 81 s.", "Our DFT code, r²SCAN single point, 5 runs (88 atoms, 1 k-point): from 23 s to 2.2 min (spin-polarised, charged cell) on 4 vCPUs (Intel Xeon), summing to 5.2 min.", "Its runs, timed or not, include those on the perfect crystal, and any on an element, but not those behind its hull of competing phases."]}}